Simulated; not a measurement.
{"series": "Capture at the levels of C_Si–v_Si in 4H-SiC", "what_changes": "the charge", "about": "These values are gathered from the members' own records, and the series may have further members that aren't given here. A pair of members is compared in the methods that have both. The methods disagree on it if two put it in opposite orders, each by more than any stated margin, and it's otherwise too close to tell if one is within that margin. Signs are counted likewise. A percentage is null where the mean size is within the margin. Agreement between methods doesn't show that they're right.", "quantities": [{"quantity": "the level above the valence band, in eV", "methods_and_checks": ["DFT, in supercells of 120 to 224 sites, with the screened hybrid HSE06, r²SCAN with 1/ε∞ of exact exchange (DD-r²SCAN), the middle-range hybrid HISS and plain r²SCAN. Each has its own band edges and its own curves, along the line between the two charges' minima. A small v is a vacancy. HSE06's levels passed their lab check, missing 55 measured ones, mostly in Si, Ge and GaN, by 0.13 eV on average (10% of the gap), while HISS's and r²SCAN's failed it. HSE06's differences within a host missed by 0.14 eV, nearly their own mean size, its only three in oxides were about 0.4 eV too shallow, and no gate oxide or silicon nitride was checked."], "members": [{"member": "(+1/0)", "note": "It lies on the hexagonal site of Si and the hexagonal site of Si. Its own record has further notes. The search for starts, in HSE06 or r²SCAN, met a state well under its own lowest C_Si–v_Si(+1), at this charge or another, in which the host had rearranged further or another defect had formed. That state wasn't taken as a start.", "HSE06": 0.41, "DD-r²SCAN": 0.41, "HISS": 0.55, "r²SCAN": 0.03}, {"member": "(-1/-2)", "note": "It lies on the hexagonal site of Si and the quasi-cubic site of Si. Its own record has further notes.", "HSE06": 2.39, "DD-r²SCAN": 2.55, "HISS": 2.74}, {"member": "(-2/-3)", "note": "It lies on the hexagonal site of Si and the quasi-cubic site of Si. Its own record has further notes.", "HSE06": 2.76, "DD-r²SCAN": 2.94, "HISS": 3.13, "r²SCAN": 2.43}]}, {"quantity": "the mean of the two charges' relaxation energies, in eV", "methods_and_checks": ["DFT, in supercells of 120 to 224 sites, with the screened hybrid HSE06, r²SCAN with 1/ε∞ of exact exchange (DD-r²SCAN), the middle-range hybrid HISS and plain r²SCAN. Each has its own band edges and its own curves, along the line between the two charges' minima. A small v is a vacancy. These missed their lab check: 20 in HSE06, mostly in GaN, were too large by 0.17 eV on average (53% of their mean), as an offset and not a factor, though changes within a host were good to 28%."], "members": [{"member": "(+1/0)", "note": "It lies on the hexagonal site of Si and the hexagonal site of Si. Its own record has further notes. r²SCAN's rests on an extended curve.", "HSE06": 0.71, "DD-r²SCAN": 0.71, "HISS": 0.98, "r²SCAN": 0.37}, {"member": "(-1/-2)", "note": "It lies on the hexagonal site of Si and the quasi-cubic site of Si. Its own record has further notes.", "HSE06": 0.31, "DD-r²SCAN": 0.34, "HISS": 0.39, "r²SCAN": 0.27}, {"member": "(-2/-3)", "note": "It lies on the hexagonal site of Si and the quasi-cubic site of Si. Its own record has further notes.", "HSE06": 0.34, "DD-r²SCAN": 0.37, "HISS": 0.44, "r²SCAN": 0.28}], "agreement": {"margin": 0.03, "all methods": {"on_each_member's_sign": {"agree": 3, "disagree": 0}, "on_each_pair's_order": {"disagree": 0}}, "DD-r²SCAN against HSE06": {"on_each_member's_sign": {"agree": 3, "disagree": 0}, "on_each_pair's_order": {"disagree": 0}, "mean_difference": 0.02, "mean_absolute_difference_as_percent_of_the_mean_size": 4.4, "mean_absolute_difference_in_changes_between_members_as_percent_of_their_mean_size": 7.5}, "HISS against HSE06": {"on_each_member's_sign": {"agree": 3, "disagree": 0}, "on_each_pair's_order": {"disagree": 0}, "mean_difference": 0.15, "mean_absolute_difference_as_percent_of_the_mean_size": 33.1, "mean_absolute_difference_in_changes_between_members_as_percent_of_their_mean_size": 47.5}, "r²SCAN against HSE06": {"on_each_member's_sign": {"agree": 3, "disagree": 0}, "on_each_pair's_order": {"disagree": 0}, "mean_difference": -0.147, "mean_absolute_difference_as_percent_of_the_mean_size": 32.4, "mean_absolute_difference_in_changes_between_members_as_percent_of_their_mean_size": 75.0}}}, {"quantity": "the classical barrier to capturing an electron, in eV, where the level is in the gap and the curves give one under 2.5", "methods_and_checks": ["DFT, in supercells of 120 to 224 sites, with the screened hybrid HSE06, r²SCAN with 1/ε∞ of exact exchange (DD-r²SCAN), the middle-range hybrid HISS and plain r²SCAN. Each has its own band edges and its own curves, along the line between the two charges' minima. A small v is a vacancy. These missed their lab check: half of 16 in HSE06 were 0.12 to 2.3 eV where the measured activation energy is under 0.09, so a high one doesn't show that the real capture is slow."], "members": [{"member": "(+1/0)", "note": "It lies on the hexagonal site of Si and the hexagonal site of Si. Its own record has further notes. HSE06's, DD-r²SCAN's, HISS's and r²SCAN's rest on an extended curve."}, {"member": "(-1/-2)", "note": "It lies on the hexagonal site of Si and the quasi-cubic site of Si. Its own record has further notes. HSE06's, HISS's and r²SCAN's rest on an extended curve."}, {"member": "(-2/-3)", "note": "It lies on the hexagonal site of Si and the quasi-cubic site of Si. Its own record has further notes. HSE06's and DD-r²SCAN's rest on an extended curve.", "HSE06": 0.0, "DD-r²SCAN": 0.02, "HISS": 0.01, "r²SCAN": 0.01}]}]}